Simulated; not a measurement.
{"formula": "BeSe", "space_group": "F-43m", "property": "barrier to an ion's migration", "of": {"ion": "Be", "charge": 2, "mechanism": "vacancy", "path": "the easiest"}, "method": {"name": "r²SCAN in a supercell, on paths from nudged elastic bands in the learned potential PET-MAD", "program": "The DFT code, with UPET 0.3.1 and ASE 3.30 for the paths", "known_error": "For doubly charged ions in crystals without moments we have compared only four barriers with measurements, which plain r²SCAN missed by 0.1 to 0.3 eV, three of them too low."}, "notes": ["The barrier is the least energy, above the lowest form of one isolated vacancy, at which the hops that were found join into an endless path. The energy to make the vacancy, its binding to other defects, and zero-point motion are left out.", "The potential's own values and the size corrections come from structures that the learned potential PET-MAD relaxed and DFT didn't. The potential was trained on r²SCAN, and has no notion of charge.", "Each energy has its own size correction, for the strain between the defect and its periodic copies, which the potential finds in a cell of 324 atoms. By a sum over point charges, the charge's interaction with its copies makes the barrier too high by about 0.8 eV divided by the static permittivity, which wasn't calculated.", "The search follows a limited number of forms and hops, and can miss a lower path.", "Fixed settings of the search for hops, unless a run says otherwise: BFGS relaxes the defect's forms to 0.015 eV/Å or for 150 steps, whichever comes first. A band starts with 5 to 9 images between its ends, and has springs of 1 eV/Å² and the improved tangent. FIRE moves it to 0.3 eV/Å or for 25 steps, and then, with its top image climbing and looser limits for the others, to 0.04 eV/Å or for 80 steps. A band that passes a resting place is split there. A top image that hasn't settled is then moved on its own, by BFGS. A hop is given up if its ends relax to other places, if over 0.12 eV/Å is left on its top image, or if an atom jumps over 2.2 Å between images. In a larger cell BFGS relaxes each form and saddle to 0.01 eV/Å or for 110 steps, with a saddle kept from moving along its band. Any band still running 120 minutes into the search is stopped, and so is any relaxation at 180 minutes.", "Fixed settings of DFT's correction of a hop: it takes up to 10 quasi-Newton steps, which start from the potential's force constants and move no atom over 0.2 Å. They end once the next is predicted to change the energy by under 0.02 eV, or 0.06 after the last that is allowed, and that change is added. A saddle whose first forces reach 0.15 eV/Å (rms) is also tested by a step off it, if any step is left.", "The remaining notes are on the crystal's structure and ground state.", "The gap in r²SCAN is typically 20 to 30% too narrow, by our tests."], "structure": {"cell": {"a": 5.162}, "sites": [["Be", "4a", 0, 0, 0], ["Se", "4c", 0.25, 0.25, 0.25]], "relaxed_in": "r²SCAN", "starting_structure": "a calculated one from the Materials Project"}, "values": {"barrier_eV": 1.67, "path_crosses_the_crystal": "in all three directions", "hops_calculated_in_DFT": [{"between": "two Be sites", "length_Å": 3.65, "direction": "along ⟨110⟩", "saddle_above_the_lowest_form_eV": 1.67}], "neighbours_of_the_moving_ion": {"at_the_limiting_saddle": "1 Se at 2.08 Å, 4 more Se at 2.58 Å and 2 Be at 2.85 Å", "nearest_other_atom_there": "Se at 3.37 Å", "nearest_Se_there_had_they_not_moved": "1.86 Å", "nearest_Se_when_it_is_on_its_lattice_site": "4 at 2.24 Å"}, "size_correction_in_the_barrier_eV": -0.01, "by_the_learned_potential_alone": {"barrier_eV": 1.56, "energies_along_the_limiting_hop_without_size_correction_eV": [0.0, 0.36, 0.95, 1.38, 1.56, 1.41, 0.99, 0.37, 0.0], "limiting_hop_bows_by_Å": 0.7}}, "ground_state": {"method": "r²SCAN", "program": "dft", "energy_above_hull_meV_per_atom": 0, "magnetic_order": "none"}, "notes_on_the_results": {"notes": ["The supercell has 54 atoms and repeats every 11.0 Å, with the crystal's lattice held. The vacancy is made by removing Be²⁺, against a uniform background charge, so no polaron goes with it.", "On the potential's vacancy and saddle, r²SCAN found forces of 0.16 eV/Å (rms). Relaxing them in r²SCAN moved atoms by up to 0.08 Å. That took 1 step for the vacancy and 2 steps for the saddle.", "In the supercell the potential has 1.56 eV for the saddle that limits its own easiest path, and on the same structures, with no atom moved, a second potential, PET-OMat, has 1.49 eV."]}, "run_times": {"this_property": ["The learned potential PET-MAD, relaxations and nudged elastic bands for a vacancy's hops (53 atoms, at least 2 paths, minima and saddles relaxed again with 323 atoms): 3.8 min on 16 vCPUs (AMD EPYC).", "The learned potential PET-MAD, finite-difference Hessian to precondition DFT's steps, 2 runs (53 atoms): 31 to 70 s each on 4 vCPUs.", "r²SCAN single point, 6 runs (53 atoms, 1 k-point, charged cell): 8 to 30 s each on 4 vCPUs, summing to 95 s.", "Together these used 73 vCPU-minutes."]}}